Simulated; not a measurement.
{"formula": "PdAg2F", "space_group": "P4/mmm", "property": "relaxed structure and formation energy", "method": {"name": "r²SCAN", "program": "dft", "known_error": "On compounds other than oxides and halides in our tests, it missed measured formation enthalpies by 0.06 eV per atom and volumes by 1.6% on average. Its competing phases and elements may have used any of our builds. Put on one zero, their energies agreed within 0.13 meV per atom in nine of ten, but about one magnetic run in fifty ended in another state."}, "notes": ["A learned potential took the relaxation's first steps, and DFT finished it. No distortion of lower symmetry was looked for, except any that an order of spins or orbitals brings, so the crystal may be unstable against one.", "The hull is built from a list of measured and predicted phases of these elements, in the same method. Most of those were relaxed by a learned potential and then loosely by DFT, which in a few left the potential's cell as it was.", "In our tests the cohesive energies of 22 transition metals missed by 0.4 eV per atom on average, and a compound carries its elements' errors in proportion.", "The states at the Fermi level are averaged over about 0.1 eV.", "The formation energy is relative to fcc Pd (ferromagnetic in r²SCAN, unlike the real metal; the moments lower that metal by about 10 meV per Pd atom), fcc Ag and F₂ molecules.", "Our list of phases has no other structure of this formula, so none was compared."], "structure": {"cell": {"a": 2.83, "c": 7.286}, "sites": [["Pd", "1a", 0, 0, 0], ["Ag", "2h", 0.5, 0.5, 0.2757], ["F", "1b", 0, 0, 0.5]], "relaxed_in": "r²SCAN", "before_relaxation": {"source": "a calculated one from the Alexandria database", "space_group": "P4/mmm", "cell": {"a": 2.876, "c": 7.391}, "sites": [["Pd", "1a", 0, 0, 0], ["Ag", "2h", 0.5, 0.5, 0.2738], ["F", "1b", 0, 0, 0.5]]}}, "values": {"formation_energy_eV_per_atom": -0.595, "energy_above_hull_meV_per_atom": 41, "cohesive_energy_eV_per_atom": 3.27, "band_gap_eV": 0.0, "states_at_fermi_level_per_eV_per_atom": 0.22, "unenhanced_sommerfeld_coefficient_mJ_per_K2_per_mol_of_atoms": 0.52, "density_g_per_cm3": 9.71, "volume_Å3_per_atom": 14.59, "magnetic_order": "none", "dimensions_of_bonding": 3, "is_polar": false, "nearest_neighbours_Å": {"Ag–F": 2.58, "Pd–Pd": 2.83}, "neighbours": {"Pd": "4 Pd at 2.83 Å and 8 Ag at 2.84 Å [cuboctahedron]", "Ag": "4 F at 2.58 Å, 4 Ag at 2.83 Å and 4 Pd at 2.84 Å", "F": "8 Ag at 2.58 Å [FAg₈ cube]"}, "lowest_mixture_of_other_formulas": [{"formula": "Ag2F", "space_group": "P-3m1", "share_of_atoms": 0.75, "formation_energy_eV_per_atom": -0.847, "structure_is_from": "the Materials Project"}, {"formula": "Pd", "share_of_atoms": 0.25}], "energy_above_that_mixture_meV_per_atom": 41}, "notes_on_the_results": {"notes": ["Through its 4 F, Ag shares a face with 1 Ag, edges with 8 Ag, and corners with 8 Ag (Ag–F–Ag 102 to 180°). That count leaves out Pd.", "No lower state came from starting with parallel spins."]}, "run_times": {"relaxation_and_ground_state": ["The learned potential PET-MAD, first guess at the structure, which DFT may not use (4 atoms): 14 s on 4 vCPUs (AMD EPYC).", "r²SCAN single point, 4 runs (4 atoms): from 5 s (588 k-points, light settings) to 10 s (588 k-points, spin-polarised, light settings) on 4 vCPUs (Intel Xeon), summing to 30 s.", "r²SCAN relaxation (4 atoms, 648 k-points, 7 steps): 16 s on 4 vCPUs (Intel Xeon).", "r²SCAN relaxation (4 atoms, 3,468 k-points, 5 steps): 6 s on 16 vCPUs (AMD EPYC).", "r²SCAN single point with band energies (4 atoms, 726 k-points, bands at 333 k-points): 12 s on 4 vCPUs (Intel Xeon).", "Together these used 6.4 vCPU-minutes."]}}